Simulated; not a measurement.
{"material": "Zr₂Ni on AlN(000-1)", "family": "contacts to nitride semiconductors", "design": {"semiconductor": "AlN", "face": "(000-1)", "contact": "Zr2Ni"}, "name": "Zr₂Ni on AlN(000-1)", "semiconductor": "AlN", "semiconductor_face": "(000-1)", "contact": "Zr2Ni", "contact_structure": "relaxed from COD 1539772", "contact_space_group": "I4/mcm", "spin": "none, so any magnetic order is left out", "terminating_element": null, "segregated_element": null, "method": "Periodic cells of alternating semiconductor and contact, each with two interfaces and its own orientation of the contact, which takes the strain. The learned potential PET-MAD chose each cell's endings and arrangement. Our DFT code then relaxed all but the semiconductor's middle in r²SCAN (PAW, 480 eV). A barrier joins r²SCAN's Fermi level to the bulk's HSE06 band edges through the electrostatic potential in that middle, with spin–orbit coupling in the valence edge. It is the named face's, and the interface energy is the mean of that face's and the opposite one's. The interface energy is against the bulk semiconductor and the strained contact, whose strain energy is the learned potential's, at the chemical potentials given, which are in the middle of any range that is left free, and against the pure element for any added atoms. That with no reservoir has each cell at the potentials that favour it least, of those that the two crystals allow. A relaxation has settled once its forces are under 0.12 eV/Å and the next step promises under 0.03 eV, or once they are under 0.35 eV/Å and two steps have gained under 0.03 eV.", "check_against_measurements": {"summary": "This method failed its comparison with measurements on such contacts. Against published electron barriers of 13 contacts on GaN and AlN, it was 1.16 eV off (root mean square), though studies of n-type and p-type layers differ by more than that among themselves. Within one study, the difference between two contacts was 1.00 eV off, which is worse than the 0.42 eV of predicting none. AlGaN₂, BN, most compounds and interface energies are unchecked. That comparison came before the search was made to favour stoichiometric faces, and a rerun of most of its cases was still worse than predicting none. The calculated gaps of GaN and AlN are 3.15 and 5.61 eV, against a measured 3.43 (Liu et al., MRS Proceedings) and 6.02 (Physical Review B 82, 075208, 2010). So these values are this method's, and aren't known to be a real contact's.", "properties": {}}, "notes": ["on this polar face the barrier is rough, as the potential's slope in the semiconductor's middle is followed in a straight line to the face", "every interface is clean and at 0 K; the search lets the outer 3 to 4 Å of each crystal mix, which for a reactive metal can take up most or all of the contact, as that may be only 11 Å thick", "the search is short and can miss the lowest arrangement, and the barriers have no image lowering or band bending", "the k-mesh is shifted to leave out the zone's centre, so states at a band's very edge aren't sampled; a negative barrier means that the Fermi level lies in the band, and its size is rough", "VASP supplied the band edges' small steps from the k-mesh to the true extrema, and the spin–orbit shift", "in choosing the cells, any more or less N than a stoichiometric face has was priced at whichever end of the semiconductor's range of chemical potentials favours it least", "the search could add or remove outer atoms, so the element that meets the contact needn't be the one that usually ends this face"], "electron_barrier_eV": 1.52, "hole_barrier_eV": 4.09, "hse06_band_gap_eV": 5.61, "interface_energy_J_per_m2": 1.44, "interface_energy_with_no_reservoir_J_per_m2": 1.66, "values_are": "means over the cells", "cells_without_a_result": 0, "barrier_standard_error_eV": 0.39, "barrier_standard_error_is": "from these cells' scatter", "chemical_potentials_against_the_elements_eV": {"Al": -1.63, "N": -1.63, "Zr": -0.23, "Ni": -0.47}, "cells": [{"contact_face": "(110)", "contact_strains_percent": [2.6, 1.8], "area_angstrom2": 25.1, "formula": "Al27N27Ni5Zr10", "electron_barrier_eV": 1.78, "hole_barrier_eV": 3.83, "interface_energy_J_per_m2": 1.34, "rough_electron_barrier_at_the_opposite_face_eV": 2.44, "k_mesh": [6, 6, 1], "largest_force_eV_per_angstrom": 0.054, "relaxation_settled": true, "thickest_mixed_layer_angstrom": 0.0, "contact_atoms": 15, "contact_atoms_over_3.6_angstrom_from_the_semiconductors": 10, "structure_from_the_learned_potential": {"lattice_angstrom": [[4.659, 2.69, 0.0], [-4.659, 2.69, 0.0], [1.542, 0.892, 33.668]], "species": ["Zr", "Zr", "Zr", "Ni", "Al", "Al", "Al", "N", "N", "N", "Al", "Al", "Al", "N", "N", "N", "Al", "Al", "Al", "N", "N", "N", "Al", "Al", "Al", "N", "N", "N", "Al", "Al", "Al", "N", "N", "N", "Al", "Al", "Al", "N", "N", "N", "Al", "Al", "Al", "N", "N", "N", "Al", "Al", "Al", "N", "N", "N", "Al", "Al", "Al", "N", "N", "N", "Zr", "Zr", "Zr", "Ni", "Ni", "Zr", "Zr", "Zr", "Zr", "Ni", "Ni"], "cartesian_positions_angstrom": [[1.546, 0.894, -14.267], [-1.552, 0.9, -12.747], [-0.002, 3.585, -12.74], [1.562, 0.899, -11.929], [1.556, 2.656, -10.25], [0.032, 0.019, -10.256], [-1.581, 2.706, -10.254], [0.001, 3.587, -9.71], [3.107, 3.586, -9.708], [1.554, 0.896, -9.571], [0.0, 3.587, -7.756], [-1.552, 0.897, -7.755], [1.553, 0.896, -7.694], [4.648, 2.683, -7.18], [1.553, 2.703, -7.181], [-1.54, 2.683, -7.181], [-1.546, 2.686, -5.261], [-0.005, -0.004, -5.261], [1.554, 2.696, -5.261], [1.553, 0.896, -4.7], [-1.553, 0.896, -4.687], [0.0, 3.586, -4.687], [1.553, 0.897, -2.781], [-1.553, 0.897, -2.781], [0.0, 3.586, -2.781], [-1.553, 2.69, -2.193], [0.0, 0.0, -2.193], [1.553, 2.69, -2.193], [-1.553, 2.69, -0.294], [0.0, 0.0, -0.294], [1.553, 2.69, -0.294], [1.553, 0.897, 0.294], [-1.553, 0.897, 0.294], [0.0, 3.586, 0.294], [1.553, 0.897, 2.193], [-1.553, 0.897, 2.193], [0.0, 3.586, 2.193], [-1.553, 2.69, 2.781], [0.0, 0.0, 2.781], [1.553, 2.69, 2.781], [-1.552, 2.691, 4.665], [0.0, -0.0, 4.666], [1.554, 2.69, 4.666], [1.552, 0.895, 5.288], [-1.553, 0.898, 5.287], [0.002, 3.585, 5.288], [-1.554, 0.901, 7.16], [1.548, 0.895, 7.16], [0.004, 3.584, 7.161], [1.563, 2.684, 7.793], [-1.554, 2.7, 7.794], [4.649, 2.685, 7.794], [1.599, 2.664, 9.658], [4.612, 2.666, 9.657], [-1.556, 2.743, 9.658], [0.045, 3.56, 10.337], [1.504, 0.87, 10.345], [-1.554, 0.951, 10.345], [1.522, 4.466, 12.051], [-0.005, 1.821, 12.049], [3.077, 1.806, 13.243], [0.773, 0.452, 14.126], [-1.565, 1.781, 14.128], [0.756, 3.14, 14.869], [-2.332, 3.171, 16.373], [3.847, 3.111, 16.376], [0.763, 3.133, 17.895], [-1.568, 1.793, 18.71], [0.761, 0.441, 18.711]]}, "structure_relaxed_in_r2scan": {"lattice_angstrom": [[4.659, 2.69, 0.0], [-4.659, 2.69, 0.0], [1.51, 0.912, 33.68]], "species": ["Zr", "Zr", "Zr", "Ni", "Al", "Al", "Al", "N", "N", "N", "Al", "Al", "Al", "N", "N", "N", "Al", "Al", "Al", "N", "N", "N", "Al", "Al", "Al", "N", "N", "N", "Al", "Al", "Al", "N", "N", "N", "Al", "Al", "Al", "N", "N", "N", "Al", "Al", "Al", "N", "N", "N", "Al", "Al", "Al", "N", "N", "N", "Al", "Al", "Al", "N", "N", "N", "Zr", "Zr", "Zr", "Ni", "Ni", "Zr", "Zr", "Zr", "Zr", "Ni", "Ni"], "cartesian_positions_angstrom": [[1.559, 0.89, -14.295], [-1.55, 0.887, -12.767], [0.012, 3.587, -12.766], [1.556, 0.897, -11.955], [1.553, 2.669, -10.283], [0.019, 0.01, -10.283], [-1.573, 2.701, -10.284], [-0.0, 3.586, -9.697], [3.107, 3.587, -9.696], [1.552, 0.897, -9.593], [0.0, 3.586, -7.781], [-1.553, 0.897, -7.781], [1.553, 0.896, -7.733], [4.65, 2.685, -7.171], [1.553, 2.7, -7.171], [-1.544, 2.685, -7.171], [-1.549, 2.687, -5.273], [-0.005, -0.003, -5.273], [1.553, 2.696, -5.273], [1.552, 0.897, -4.685], [-1.552, 0.897, -4.676], [-0.0, 3.586, -4.676], [1.553, 0.897, -2.781], [-1.553, 0.897, -2.781], [0.0, 3.586, -2.781], [-1.553, 2.69, -2.193], [0.0, 0.0, -2.193], [1.553, 2.69, -2.193], [-1.553, 2.69, -0.294], [0.0, 0.0, -0.294], [1.553, 2.69, -0.294], [1.553, 0.897, 0.294], [-1.553, 0.897, 0.294], [0.0, 3.586, 0.294], [1.553, 0.897, 2.193], [-1.553, 0.897, 2.193], [0.0, 3.586, 2.193], [-1.553, 2.69, 2.781], [0.0, 0.0, 2.781], [1.553, 2.69, 2.781], [-1.552, 2.69, 4.68], [-0.0, -0.0, 4.68], [1.554, 2.689, 4.679], [1.552, 0.896, 5.273], [-1.553, 0.898, 5.273], [0.002, 3.585, 5.274], [-1.553, 0.901, 7.172], [1.549, 0.895, 7.172], [0.006, 3.583, 7.173], [1.564, 2.684, 7.766], [-1.553, 2.7, 7.759], [4.65, 2.684, 7.76], [1.605, 2.66, 9.665], [4.614, 2.667, 9.654], [-1.556, 2.74, 9.653], [0.05, 3.557, 10.282], [1.5, 0.859, 10.288], [-1.548, 0.962, 10.289], [1.522, 4.449, 12.056], [0.014, 1.837, 12.057], [3.075, 1.811, 13.511], [0.76, 0.474, 14.1], [-1.587, 1.788, 14.1], [0.738, 3.152, 14.919], [-2.33, 3.171, 16.405], [3.845, 3.112, 16.404], [0.747, 3.15, 17.924], [-1.584, 1.797, 18.694], [0.751, 0.463, 18.7]]}}, {"contact_face": "(100)", "contact_strains_percent": [2.6, -4.0], "area_angstrom2": 33.4, "formula": "Al36N36Ni6Zr16", "electron_barrier_eV": 0.75, "hole_barrier_eV": 4.86, "interface_energy_J_per_m2": 1.48, "rough_electron_barrier_at_the_opposite_face_eV": 2.78, "k_mesh": [6, 4, 1], "largest_force_eV_per_angstrom": 0.097, "relaxation_settled": true, "thickest_mixed_layer_angstrom": 0.0, "contact_atoms": 22, "contact_atoms_over_3.6_angstrom_from_the_semiconductors": 14, "structure_from_the_learned_potential": {"lattice_angstrom": [[4.659, 2.69, 0.0], [-3.106, 5.38, 0.0], [-0.79, -0.461, 34.889]], "species": ["Ni", "Ni", "Zr", "Zr", "Zr", "Zr", "Al", "Al", "Al", "Al", "N", "N", "N", "N", "Al", "Al", "Al", "Al", "N", "N", "N", "N", "Al", "Al", "Al", "Al", "N", "N", "N", "N", "Al", "Al", "Al", "Al", "N", "N", "N", "N", "Al", "Al", "Al", "Al", "N", "N", "N", "N", "Al", "Al", "Al", "Al", "N", "N", "N", "N", "Al", "Al", "Al", "Al", "N", "N", "N", "N", "Al", "Al", "Al", "Al", "N", "N", "N", "N", "Al", "Al", "Al", "Al", "N", "N", "N", "N", "Zr", "Zr", "Zr", "Zr", "Ni", "Ni", "Zr", "Zr", "Zr", "Zr", "Ni", "Ni", "Zr", "Zr", "Zr", "Zr"], "cartesian_positions_angstrom": [[0.749, 4.907, -14.513], [-1.585, 3.571, -14.513], [2.998, 3.706, -13.054], [-1.492, 6.12, -13.051], [0.006, 3.513, -12.418], [1.5, 6.312, -12.415], [0.007, 0.126, -10.286], [1.666, 2.633, -10.281], [3.075, 5.313, -10.199], [-0.074, 5.383, -10.204], [1.529, 6.318, -9.76], [0.025, 3.545, -9.756], [1.544, 0.906, -9.58], [3.11, 3.573, -9.577], [1.548, 6.296, -7.778], [0.015, 3.573, -7.776], [1.545, 0.899, -7.695], [3.104, 3.578, -7.692], [-1.555, 2.707, -7.208], [0.014, 5.369, -7.208], [1.551, 8.059, -7.154], [1.544, 2.692, -7.154], [3.106, 5.389, -5.272], [0.008, 5.374, -5.272], [0.001, -0.007, -5.248], [1.548, 2.692, -5.248], [1.552, 6.271, -4.688], [1.559, 0.892, -4.694], [3.106, 3.592, -4.694], [-0.004, 3.588, -4.688], [1.553, 6.276, -2.781], [1.553, 0.897, -2.781], [3.106, 3.586, -2.781], [0.0, 3.586, -2.781], [3.106, 5.38, -2.193], [0.0, 5.38, -2.193], [0.0, 0.0, -2.193], [1.553, 2.69, -2.193], [3.106, 5.38, -0.294], [0.0, 5.38, -0.294], [0.0, 0.0, -0.294], [1.553, 2.69, -0.294], [1.553, 6.276, 0.294], [1.553, 0.897, 0.294], [3.106, 3.586, 0.294], [0.0, 3.586, 0.294], [1.553, 6.276, 2.193], [1.553, 0.897, 2.193], [3.106, 3.586, 2.193], [0.0, 3.586, 2.193], [3.106, 5.38, 2.781], [0.0, 5.38, 2.781], [0.0, 0.0, 2.781], [1.553, 2.69, 2.781], [3.107, 5.38, 4.664], [0.001, 5.38, 4.664], [0.0, -0.0, 4.662], [1.554, 2.69, 4.662], [1.554, 6.277, 5.294], [1.552, 0.896, 5.292], [3.105, 3.585, 5.292], [0.001, 3.586, 5.294], [1.549, 0.897, 7.157], [3.104, 3.584, 7.158], [1.554, 6.28, 7.161], [0.004, 3.587, 7.16], [-0.001, 5.383, 7.798], [-1.55, 2.687, 7.798], [1.554, 2.685, 7.808], [-0.003, 0.003, 7.808], [0.002, 5.412, 9.646], [-1.524, 2.677, 9.645], [1.554, 2.658, 9.669], [4.631, 2.709, 9.67], [1.566, 6.282, 10.333], [0.011, 3.595, 10.334], [3.094, 3.579, 10.365], [1.54, 0.89, 10.366], [1.581, 4.45, 11.986], [-1.565, 4.518, 11.986], [-0.04, 1.877, 12.353], [0.05, 7.089, 12.35], [-0.032, 4.44, 14.018], [2.275, 5.819, 14.018], [-2.304, 5.652, 14.852], [2.193, 3.246, 14.855], [0.584, 6.035, 16.07], [-0.688, 2.86, 16.066], [3.834, 3.101, 17.149], [1.501, 1.757, 17.15], [1.645, 4.197, 18.264], [-1.744, 4.69, 18.265], [-0.149, 1.921, 19.44], [0.045, 6.965, 19.442]]}, "structure_relaxed_in_r2scan": {"lattice_angstrom": [[4.659, 2.69, 0.0], [-3.106, 5.38, 0.0], [-0.789, -0.463, 34.885]], "species": ["Ni", "Ni", "Zr", "Zr", "Zr", "Zr", "Al", "Al", "Al", "Al", "N", "N", "N", "N", "Al", "Al", "Al", "Al", "N", "N", "N", "N", "Al", "Al", "Al", "Al", "N", "N", "N", "N", "Al", "Al", "Al", "Al", "N", "N", "N", "N", "Al", "Al", "Al", "Al", "N", "N", "N", "N", "Al", "Al", "Al", "Al", "N", "N", "N", "N", "Al", "Al", "Al", "Al", "N", "N", "N", "N", "Al", "Al", "Al", "Al", "N", "N", "N", "N", "Al", "Al", "Al", "Al", "N", "N", "N", "N", "Zr", "Zr", "Zr", "Zr", "Ni", "Ni", "Zr", "Zr", "Zr", "Zr", "Ni", "Ni", "Zr", "Zr", "Zr", "Zr"], "cartesian_positions_angstrom": [[0.751, 4.914, -14.542], [-1.58, 3.572, -14.543], [2.995, 3.712, -13.094], [-1.494, 6.118, -13.094], [-0.0, 3.537, -12.477], [1.512, 6.299, -12.475], [0.018, 0.114, -10.323], [1.661, 2.648, -10.322], [3.077, 5.3, -10.27], [-0.084, 5.393, -10.271], [1.531, 6.303, -9.758], [0.013, 3.553, -9.757], [1.546, 0.916, -9.581], [3.119, 3.57, -9.581], [1.549, 6.289, -7.82], [0.01, 3.576, -7.819], [1.547, 0.899, -7.727], [3.106, 3.579, -7.727], [-1.554, 2.707, -7.193], [0.015, 5.37, -7.193], [1.553, 8.056, -7.148], [1.541, 2.696, -7.147], [3.105, 5.389, -5.288], [0.008, 5.374, -5.288], [-0.0, -0.008, -5.265], [1.546, 2.693, -5.265], [1.552, 6.27, -4.67], [1.558, 0.893, -4.677], [3.105, 3.592, -4.677], [-0.006, 3.588, -4.671], [1.553, 6.276, -2.781], [1.553, 0.897, -2.781], [3.106, 3.586, -2.781], [0.0, 3.586, -2.781], [3.106, 5.38, -2.193], [0.0, 5.38, -2.193], [0.0, 0.0, -2.193], [1.553, 2.69, -2.193], [3.106, 5.38, -0.294], [0.0, 5.38, -0.294], [0.0, 0.0, -0.294], [1.553, 2.69, -0.294], [1.553, 6.276, 0.294], [1.553, 0.897, 0.294], [3.106, 3.586, 0.294], [0.0, 3.586, 0.294], [1.553, 6.276, 2.193], [1.553, 0.897, 2.193], [3.106, 3.586, 2.193], [0.0, 3.586, 2.193], [3.106, 5.38, 2.781], [0.0, 5.38, 2.781], [0.0, 0.0, 2.781], [1.553, 2.69, 2.781], [3.106, 5.379, 4.677], [-0.0, 5.379, 4.677], [-0.002, -0.001, 4.675], [1.551, 2.689, 4.675], [1.552, 6.276, 5.281], [1.55, 0.895, 5.278], [3.103, 3.585, 5.278], [-0.0, 3.586, 5.281], [1.548, 0.896, 7.172], [3.103, 3.582, 7.173], [1.553, 6.279, 7.177], [0.002, 3.585, 7.177], [-0.003, 5.382, 7.767], [-1.552, 2.686, 7.767], [1.553, 2.685, 7.777], [-0.003, 0.002, 7.777], [-0.003, 5.404, 9.652], [-1.533, 2.674, 9.652], [1.551, 2.66, 9.674], [4.633, 2.703, 9.674], [1.559, 6.277, 10.283], [0.004, 3.591, 10.283], [3.095, 3.579, 10.312], [1.541, 0.89, 10.313], [1.556, 4.459, 11.987], [-1.571, 4.494, 11.986], [-0.05, 1.864, 12.318], [0.035, 7.091, 12.316], [-0.019, 4.432, 14.015], [2.275, 5.835, 14.015], [-2.272, 5.659, 14.856], [2.215, 3.268, 14.858], [0.592, 6.056, 16.04], [-0.666, 2.856, 16.035], [3.848, 3.111, 17.123], [1.517, 1.766, 17.123], [1.658, 4.209, 18.243], [-1.729, 4.699, 18.242], [-0.13, 1.931, 19.41], [0.062, 6.979, 19.41]]}}, {"contact_face": "(112)", "contact_strains_percent": [2.0, 1.8], "area_angstrom2": 50.1, "formula": "Al53N54Ni14Zr24", "electron_barrier_eV": 2.02, "hole_barrier_eV": 3.59, "interface_energy_J_per_m2": 1.52, "rough_electron_barrier_at_the_opposite_face_eV": 2.4, "k_mesh": [6, 4, 1], "largest_force_eV_per_angstrom": 0.112, "relaxation_settled": true, "thickest_mixed_layer_angstrom": 0.0, "contact_atoms": 38, "contact_atoms_over_3.6_angstrom_from_the_semiconductors": 24, "structure_from_the_learned_potential": {"lattice_angstrom": [[4.659, 2.69, 0.0], [-4.659, 8.069, 0.0], [-0.481, -3.574, 36.054]], "species": ["Zr", "Zr", "Ni", "Ni", "Zr", "Zr", "Zr", "Ni", "Ni", "Zr", "Zr", "Ni", "Zr", "Al", "Al", "Al", "Al", "Al", "N", "N", "N", "N", "N", "N", "Al", "Al", "Al", "Al", "Al", "Al", "N", "N", "N", "N", "N", "N", "Al", "Al", "Al", "Al", "Al", "Al", "N", "N", "N", "N", "N", "N", "Al", "Al", "Al", "Al", "Al", "Al", "N", "N", "N", "N", "N", "N", "Al", "Al", "Al", "Al", "Al", "Al", "N", "N", "N", "N", "N", "N", "Al", "Al", "Al", "Al", "Al", "Al", "N", "N", "N", "N", "N", "N", "Al", "Al", "Al", "Al", "Al", "Al", "N", "N", "N", "N", "N", "N", "Al", "Al", "Al", "Al", "Al", "Al", "N", "N", "N", "N", "N", "N", "Al", "Al", "Al", "Al", "Al", "Al", "N", "N", "N", "N", "N", "N", "Zr", "Zr", "Ni", "Ni", "Ni", "Zr", "Zr", "Ni", "Ni", "Zr", "Zr", "Zr", "Zr", "Ni", "Zr", "Ni", "Zr", "Zr", "Zr", "Ni", "Zr", "Ni", "Zr", "Zr", "Zr"], "cartesian_positions_angstrom": [[-2.787, 5.264, -15.258], [-1.042, 2.687, -15.133], [1.667, 3.374, -15.116], [-0.708, 7.3, -15.022], [-3.125, 8.758, -14.407], [0.853, 5.307, -13.463], [3.163, 3.224, -12.896], [-1.638, 3.954, -12.899], [0.473, 2.733, -12.795], [0.053, 8.796, -12.742], [-1.726, 6.458, -12.621], [-3.015, 8.8, -11.973], [-1.52, 2.783, -10.543], [-0.009, 5.413, -10.358], [1.527, 2.651, -10.35], [-4.586, 8.029, -10.295], [1.535, 8.063, -10.253], [-1.574, 8.112, -10.166], [3.124, 3.5, -9.784], [-1.568, 6.285, -9.703], [0.006, 8.958, -9.664], [1.479, 6.311, -9.623], [0.096, 3.663, -9.623], [1.532, 0.919, -9.582], [3.105, 3.574, -7.789], [-1.55, 6.271, -7.748], [0.007, 8.966, -7.727], [1.541, 6.272, -7.724], [0.015, 3.6, -7.727], [1.545, 0.907, -7.697], [3.111, 5.366, -7.215], [-1.549, 8.064, -7.186], [-3.099, 5.381, -7.179], [4.645, 2.689, -7.182], [1.565, 2.703, -7.17], [-0.01, 5.385, -7.161], [1.557, 8.07, -5.259], [-1.55, 8.066, -5.26], [3.109, 5.373, -5.274], [-0.003, 5.381, -5.253], [-0.006, 0.001, -5.26], [1.559, 2.696, -5.257], [0.0, 8.965, -4.692], [1.552, 0.896, -4.698], [1.557, 6.274, -4.696], [-1.554, 6.277, -4.684], [3.107, 3.589, -4.685], [-0.002, 3.584, -4.694], [0.0, 8.966, -2.781], [1.553, 0.897, -2.781], [1.553, 6.276, -2.781], [-1.553, 6.276, -2.781], [3.106, 3.586, -2.781], [0.0, 3.586, -2.781], [1.553, 8.069, -2.193], [-1.553, 8.069, -2.193], [3.106, 5.38, -2.193], [0.0, 5.38, -2.193], [0.0, 0.0, -2.193], [1.553, 2.69, -2.193], [1.553, 8.069, -0.294], [-1.553, 8.069, -0.294], [3.106, 5.38, -0.294], [0.0, 5.38, -0.294], [0.0, 0.0, -0.294], [1.553, 2.69, -0.294], [0.0, 8.966, 0.294], [1.553, 0.897, 0.294], [1.553, 6.276, 0.294], [-1.553, 6.276, 0.294], [3.106, 3.586, 0.294], [0.0, 3.586, 0.294], [0.0, 8.966, 2.193], [1.553, 0.897, 2.193], [1.553, 6.276, 2.193], [-1.553, 6.276, 2.193], [3.106, 3.586, 2.193], [0.0, 3.586, 2.193], [1.553, 8.069, 2.781], [-1.553, 8.069, 2.781], [3.106, 5.38, 2.781], [0.0, 5.38, 2.781], [0.0, 0.0, 2.781], [1.553, 2.69, 2.781], [1.555, 8.07, 4.67], [-1.552, 8.069, 4.671], [3.107, 5.377, 4.667], [0.001, 5.38, 4.671], [-0.002, 0.002, 4.667], [1.554, 2.69, 4.673], [0.001, 8.972, 5.28], [1.549, 0.895, 5.282], [1.559, 6.273, 5.28], [-1.552, 6.276, 5.284], [3.106, 3.586, 5.298], [-0.003, 3.583, 5.283], [-3.108, 8.961, 7.158], [-0.005, 3.587, 7.158], [-0.002, 8.975, 7.158], [1.56, 6.271, 7.158], [-1.551, 6.277, 7.166], [3.105, 3.586, 7.182], [-1.548, 8.082, 7.767], [0.014, 5.378, 7.769], [1.539, 8.062, 7.771], [1.54, 2.682, 7.78], [0.002, 0.006, 7.82], [-1.547, 2.689, 7.821], [1.504, 2.66, 9.634], [-3.104, 5.381, 9.636], [-1.534, 8.034, 9.636], [-0.019, 5.413, 9.638], [0.021, 0.03, 9.702], [-1.516, 2.692, 9.703], [-1.567, 6.266, 10.155], [0.029, 3.631, 10.342], [-3.052, 8.966, 10.342], [3.036, 3.545, 10.345], [0.008, 8.97, 10.388], [1.561, 6.282, 10.39], [1.5, 4.486, 11.999], [-1.567, 9.801, 12.0], [-3.517, 7.787, 12.026], [-1.22, 3.816, 12.029], [-1.323, 6.407, 12.076], [0.902, 7.681, 12.492], [-0.058, 1.755, 13.338], [2.189, 5.831, 14.134], [-0.058, 9.725, 14.136], [-0.519, 5.111, 14.246], [-2.035, 7.735, 14.243], [2.259, 3.089, 14.836], [1.091, 7.787, 15.719], [-1.222, 9.151, 16.423], [0.684, 0.45, 16.417], [1.112, 5.113, 16.429], [-0.817, 3.027, 16.415], [-1.254, 6.453, 17.21], [2.297, 3.09, 17.908], [-0.044, 4.446, 18.641], [1.906, 6.509, 18.697], [-2.366, 8.495, 18.678], [0.362, 9.135, 18.663], [-0.082, 1.755, 19.439], [-1.208, 6.437, 20.249]]}, "structure_relaxed_in_r2scan": {"lattice_angstrom": [[4.659, 2.69, 0.0], [-4.659, 8.069, 0.0], [-0.595, -3.676, 36.01]], "species": ["Zr", "Zr", "Ni", "Ni", "Zr", "Zr", "Zr", "Ni", "Ni", "Zr", "Zr", "Ni", "Zr", "Al", "Al", "Al", "Al", "Al", "N", "N", "N", "N", "N", "N", "Al", "Al", "Al", "Al", "Al", "Al", "N", "N", "N", "N", "N", "N", "Al", "Al", "Al", "Al", "Al", "Al", "N", "N", "N", "N", "N", "N", "Al", "Al", "Al", "Al", "Al", "Al", "N", "N", "N", "N", "N", "N", "Al", "Al", "Al", "Al", "Al", "Al", "N", "N", "N", "N", "N", "N", "Al", "Al", "Al", "Al", "Al", "Al", "N", "N", "N", "N", "N", "N", "Al", "Al", "Al", "Al", "Al", "Al", "N", "N", "N", "N", "N", "N", "Al", "Al", "Al", "Al", "Al", "Al", "N", "N", "N", "N", "N", "N", "Al", "Al", "Al", "Al", "Al", "Al", "N", "N", "N", "N", "N", "N", "Zr", "Zr", "Ni", "Ni", "Ni", "Zr", "Zr", "Ni", "Ni", "Zr", "Zr", "Zr", "Zr", "Ni", "Zr", "Ni", "Zr", "Zr", "Zr", "Ni", "Zr", "Ni", "Zr", "Zr", "Zr"], "cartesian_positions_angstrom": [[-2.594, 5.402, -15.285], [-0.938, 2.762, -15.128], [1.76, 3.481, -15.115], [-0.577, 7.397, -15.16], [-3.009, 8.855, -14.415], [0.836, 5.4, -13.504], [3.26, 3.299, -12.918], [-1.636, 3.996, -12.87], [0.547, 2.782, -12.823], [0.069, 8.711, -12.938], [-1.773, 6.486, -12.516], [-2.992, 8.815, -11.992], [-1.526, 2.792, -10.576], [-0.003, 5.412, -10.413], [1.534, 2.67, -10.388], [-4.579, 8.001, -10.317], [1.481, 8.058, -10.299], [-1.557, 8.139, -10.175], [3.138, 3.508, -9.781], [-1.587, 6.282, -9.735], [0.001, 8.964, -9.592], [1.477, 6.311, -9.629], [0.09, 3.666, -9.633], [1.532, 0.926, -9.593], [3.108, 3.573, -7.822], [-1.56, 6.267, -7.794], [0.003, 8.966, -7.718], [1.538, 6.27, -7.751], [0.012, 3.598, -7.757], [1.541, 0.908, -7.729], [3.109, 5.366, -7.206], [-1.56, 8.056, -7.171], [-3.098, 5.376, -7.163], [4.645, 2.696, -7.161], [1.564, 2.704, -7.166], [-0.017, 5.386, -7.164], [1.558, 8.067, -5.267], [-1.557, 8.062, -5.269], [3.106, 5.372, -5.288], [-0.008, 5.38, -5.269], [-0.009, 0.004, -5.266], [1.557, 2.696, -5.27], [-0.002, 8.964, -4.683], [1.552, 0.898, -4.683], [1.554, 6.27, -4.686], [-1.555, 6.275, -4.671], [3.104, 3.59, -4.673], [-0.004, 3.584, -4.685], [0.0, 8.966, -2.781], [1.553, 0.897, -2.781], [1.553, 6.276, -2.781], [-1.553, 6.276, -2.781], [3.106, 3.586, -2.781], [0.0, 3.586, -2.781], [1.553, 8.069, -2.193], [-1.553, 8.069, -2.193], [3.106, 5.38, -2.193], [0.0, 5.38, -2.193], [0.0, 0.0, -2.193], [1.553, 2.69, -2.193], [1.553, 8.069, -0.294], [-1.553, 8.069, -0.294], [3.106, 5.38, -0.294], [0.0, 5.38, -0.294], [0.0, 0.0, -0.294], [1.553, 2.69, -0.294], [0.0, 8.966, 0.294], [1.553, 0.897, 0.294], [1.553, 6.276, 0.294], [-1.553, 6.276, 0.294], [3.106, 3.586, 0.294], [0.0, 3.586, 0.294], [0.0, 8.966, 2.193], [1.553, 0.897, 2.193], [1.553, 6.276, 2.193], [-1.553, 6.276, 2.193], [3.106, 3.586, 2.193], [0.0, 3.586, 2.193], [1.553, 8.069, 2.781], [-1.553, 8.069, 2.781], [3.106, 5.38, 2.781], [0.0, 5.38, 2.781], [0.0, 0.0, 2.781], [1.553, 2.69, 2.781], [1.552, 8.069, 4.682], [-1.555, 8.068, 4.681], [3.106, 5.374, 4.676], [-0.001, 5.379, 4.681], [-0.004, 0.002, 4.676], [1.551, 2.689, 4.682], [-0.004, 8.973, 5.265], [1.548, 0.895, 5.27], [1.558, 6.27, 5.265], [-1.553, 6.276, 5.27], [3.103, 3.584, 5.286], [-0.005, 3.582, 5.27], [-3.111, 8.961, 7.167], [-0.006, 3.585, 7.167], [-0.008, 8.975, 7.161], [1.556, 6.264, 7.161], [-1.551, 6.277, 7.175], [3.103, 3.585, 7.191], [-1.554, 8.081, 7.741], [0.009, 5.373, 7.742], [1.536, 8.059, 7.72], [1.54, 2.682, 7.758], [-0.002, 0.005, 7.796], [-1.549, 2.687, 7.796], [1.506, 2.662, 9.641], [-3.113, 5.376, 9.599], [-1.54, 8.035, 9.644], [-0.022, 5.408, 9.646], [0.023, 0.026, 9.705], [-1.519, 2.698, 9.706], [-1.579, 6.26, 10.101], [0.029, 3.629, 10.296], [-3.054, 8.969, 10.296], [3.041, 3.549, 10.314], [0.004, 8.955, 10.311], [1.546, 6.286, 10.314], [1.552, 4.516, 12.012], [-1.523, 9.839, 12.008], [-3.469, 7.863, 12.036], [-1.13, 3.824, 12.038], [-1.342, 6.398, 12.054], [1.042, 7.767, 12.451], [-0.002, 1.786, 13.424], [2.253, 5.887, 14.134], [0.012, 9.749, 14.133], [-0.447, 5.148, 14.222], [-1.977, 7.793, 14.214], [2.299, 3.113, 14.81], [1.136, 7.82, 15.677], [-1.183, 9.18, 16.397], [0.712, 0.464, 16.382], [1.151, 5.131, 16.398], [-0.781, 3.048, 16.383], [-1.183, 6.497, 17.144], [2.331, 3.108, 17.884], [-0.026, 4.454, 18.585], [1.924, 6.539, 18.622], [-2.332, 8.509, 18.626], [0.409, 9.17, 18.62], [-0.027, 1.759, 19.324], [-1.216, 6.465, 20.135]]}}], "notes_on_the_results": {"notes": ["the search could add or remove atoms at the chemical potentials given, as if from a reservoir, and the interface energy includes what that gained; had the two crystals been their only source, with pure elements left over, the same cells would give 1.66 J/m², or less if those elements reacted in turn"]}, "run_times": ["structure search with the learned potential PET-MAD, 3 runs (69 to 145 atoms): 276 to 473 s each on 16 vCPUs (Intel Xeon).", "r²SCAN relaxation in our DFT code, 3 runs (69 to 145 atoms): 87 to 218 s each on 16 vCPUs (Intel Xeon).", "r²SCAN single point in our DFT code (69 atoms): 252 s on 16 vCPUs (Intel Xeon).", "r²SCAN single point in our DFT code, 2 runs (94 to 145 atoms): 84 to 131 s each on 16 vCPUs (AMD EPYC, Intel Xeon)."]}